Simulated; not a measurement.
{"material": "Al0.75Sc0.25N with La on 8.33% of the cation sites, as a (0001) film at +1% biaxial strain", "series": ["Wurtzites with 4 La on cation sites, in a cell of 48 formula units, as a film at +1% strain: the host changes", "Al0.75Sc0.25N with 4 X on cation sites, in a cell of 48 formula units, as a film at +1% strain: the element X changes", "Al0.75Sc0.25N with 4 La on cation sites, in a cell of 48 formula units, as a film: the strain changes", "Al0.75Sc0.25N with n La on cation sites, in a cell of 48 formula units, as a film at +1% strain: the number n changes"], "method": "Plane-wave PAW DFT in our DFT code, with static nuclei, in a neutral periodic cell of 48 formula units, Al32Sc12La4N48. Structures were searched with the learned potential PET-MAD, which also proposed the steps, and relaxed on r²SCAN+rVV10's forces at the k-point (¼, ¼, ¼). Values in r²SCAN, PBEsol and LDA are each relaxed again in that functional, on its own lattice, and HSE06's are single points on the r²SCAN+rVV10 structures. Energies, gaps and charges are taken on four k-points that include Γ, after a search for lower electronic states, which also tries spin in the main method, and in the others if the gap is narrow. A gap is between the last filled and the first empty level there, a defect's included. The smooth cutoff is centred at 570 eV, or 510 eV in HSE06. The film is a bulk cell with no surfaces, whose plane is held at this strain from the same composition's stress-free wurtzite phase (positive is tensile). Its height is free. The cations are in one fixed quasi-random arrangement. Coordinations are Hoppe's effective ones, with their weighted bond lengths. The layered structure is the wurtzite's own cell, relaxed with each column's mean buckling held at zero, so it needn't be a minimum. Two cells' levels are lined up by the mean electrostatic potential at their N atoms. There is no vibrational, surface or interface energy.", "known_errors": ["The checks against measurements give mean differences, for r²SCAN+rVV10 unless another method is named. Our marks were set beforehand. A value's is in brackets, and changes between compositions or stresses have to be within 50% of their size, with 80% going the right way.", "The lattice constant a, against AlScN and GaScN films: 0.8% off on 13 values (mark 1%); the changes are 31% off; 9 of 9 go the right way. This met our marks.", "The ratio c/a, against AlScN, AlBN, GaScN and ZnMgO films: 0.9% off on 20 values (mark 1.5%); the changes are 33% off; 12 of 12 go the right way. This met our marks.", "The HSE06 gap, against AlScN, AlBN, AlYN and ZnMgO films: 12% off on 13 values (mark 10%); the changes are 39% off; 7 of 8 go the right way. This missed our marks.", "The dopant's share past which rock salt is lower than wurtzite, against where it first appears in films: 33% off on 4 values (mark 25%). This missed our marks. It's 49% against 35 to 40% in AlScN, 37% against 58% in ZnMgO, and 19% against 30% in AlCrN.", "Other dopants weren't checked, nor the effects of vacancies or strain.", "VASP's r²SCAN+rVV10 differs by 1% on 7 energies (of 339 meV per formula unit on average).", "In undoped crystals, on 33 energies (of 350 meV per formula unit on average), the differences from the RPA are 3% for r²SCAN+rVV10, 5% for r²SCAN, 9% for PBEsol, 6% for LDA and 4% for HSE06.", "A doped cell's stress-free phases are searched twice, the second time harder. So a lower form may remain.", "Another quasi-random arrangement of the dopants changed 36 energies between phases by 5% on average, and 27 meV per formula unit at most."], "energy_over_the_wurtzite_phase_meV_per_formula_unit": {"layered hexagonal (held flat)": {"r²SCAN+rVV10": 281.7, "r²SCAN": 287.0, "PBEsol": 236.3, "LDA": 239.5, "HSE06": 277.2, "methods_agree_on_the_sign": "yes"}}, "lowest_of_these": {"r²SCAN+rVV10": "wurtzite", "r²SCAN": "wurtzite", "PBEsol": "wurtzite", "LDA": "wurtzite", "HSE06": "wurtzite"}, "changes": {"from": "Al0.75Sc0.25N with La on 8.33% of the cation sites, as a (0001) film at 0% biaxial strain", "the layered hexagonal (held flat) phase's energy over the wurtzite phase's, in meV per formula unit": {"r²SCAN+rVV10": -60.8, "r²SCAN": -59.2, "PBEsol": -59.3, "LDA": -60.5, "HSE06": -59.7, "methods_agree_on_the_sign": "yes"}, "the wurtzite phase's gap, in eV": {"r²SCAN+rVV10": -0.06, "r²SCAN": -0.05, "PBEsol": -0.06, "LDA": -0.05, "HSE06": -0.06, "methods_agree_on_the_sign": "yes"}, "the wurtzite phase's last filled and first empty levels, in eV": {"HSE06": [0.02, -0.04]}}, "phases": {"wurtzite": {"search": "PET-MAD relaxed 17 starts, of which 17 kept this phase, and r²SCAN+rVV10 refined 1.", "r²SCAN+rVV10": {"a_A": 3.325, "c_A": 5.04, "c_over_a": 1.516, "mean_u": 0.398, "least_and_most_buckling_of_a_column_A": [0.17, 0.65], "volume_per_cation_site_A3": 24.13, "by_element": {"Al": {"coordination": 3.9, "bond_A": 1.92, "bader_charge_e": 2.48}, "La": {"coordination": 4.1, "bond_A": 2.336, "bader_charge_e": 1.8}, "Sc": {"coordination": 4.0, "bond_A": 2.103, "bader_charge_e": 1.89}, "N": {"coordination": 3.6, "bond_A": 1.96, "bader_charge_e": -2.28}}, "mean_stress_in_the_plane_GPa": 2.8}, "r²SCAN": {"a_A": 3.329, "c_A": 5.055}, "PBEsol": {"a_A": 3.33, "c_A": 5.017}, "LDA": {"a_A": 3.304, "c_A": 4.968}, "gap_eV": {"r²SCAN+rVV10": 2.88, "r²SCAN": 2.92, "PBEsol": 2.49, "LDA": 2.44, "HSE06": 3.71}}, "layered hexagonal (held flat)": {"r²SCAN+rVV10": {"a_A": 3.325, "c_A": 4.635, "c_over_a": 1.394, "mean_u": 0.5, "least_and_most_buckling_of_a_column_A": [0.0, 0.0], "volume_per_cation_site_A3": 22.19, "by_element": {"Al": {"coordination": 3.5, "bond_A": 1.876, "bader_charge_e": 2.5}, "La": {"coordination": 4.4, "bond_A": 2.282, "bader_charge_e": 1.74}, "Sc": {"coordination": 4.1, "bond_A": 2.057, "bader_charge_e": 1.86}, "N": {"coordination": 3.4, "bond_A": 1.917, "bader_charge_e": -2.28}}, "mean_stress_in_the_plane_GPa": -18.1}, "r²SCAN": {"a_A": 3.329, "c_A": 4.659}, "PBEsol": {"a_A": 3.33, "c_A": 4.594}, "LDA": {"a_A": 3.304, "c_A": 4.542}, "gap_eV": {"r²SCAN+rVV10": 1.82, "r²SCAN": 1.86, "PBEsol": 1.41, "LDA": 1.37, "HSE06": 2.51}, "last_filled_and_first_empty_levels'_shifts_from_the_wurtzite_phase_eV": {"HSE06": [0.76, -0.44]}}}, "r²SCAN+rVV10_structure_of_the_wurtzite_phase": {"cell_A": [[9.974, 0.0, 0.0], [0.0, 11.517, 0.0], [0.0, 0.0, 10.081]], "fractional_positions": {"Al": "0.0005 0.0031 0.0005; 0.1598 0.2451 0.0178; 0.9997 0.1561 0.2547; 0.1640 0.4024 0.2537; 0.9935 0.9958 0.5000; 0.1556 0.2420 0.4958; 0.9969 0.1461 0.7490; 0.0022 0.4922 0.0260; 0.1637 0.9271 0.2549; 0.9977 0.5003 0.5047; 0.1604 0.7553 0.5194; 0.9897 0.6716 0.7491; 0.1599 0.9200 0.7465; 0.3358 0.1731 0.2650; 0.5054 0.4071 0.2707; 0.5107 0.2427 0.5023; 0.3291 0.4929 0.0261; 0.5012 0.7642 0.9982; 0.5081 0.9266 0.2559; 0.5065 0.7592 0.5028; 0.4996 0.9172 0.7459; 0.8417 0.2370 0.0147; 0.6653 0.1613 0.2567; 0.6725 0.9968 0.5046; 0.8351 0.2328 0.4973; 0.6742 0.1530 0.7461; 0.8309 0.7648 0.9924; 0.8277 0.9289 0.2509; 0.6723 0.5066 0.5019; 0.8343 0.7556 0.5137; 0.6692 0.6888 0.7440; 0.8384 0.9179 0.7495", "La": "0.1776 0.4090 0.7603; 0.0050 0.6859 0.2494; 0.8339 0.3994 0.7491; 0.6563 0.5121 0.9896", "Sc": "0.1651 0.7542 0.9710; 0.3219 0.0004 0.0102; 0.4941 0.2486 0.9923; 0.3323 0.9930 0.4788; 0.3301 0.1536 0.7333; 0.4993 0.4175 0.7174; 0.3394 0.6828 0.2335; 0.3299 0.5051 0.4681; 0.3466 0.6731 0.7425; 0.6700 0.9979 0.9887; 0.8330 0.4034 0.2498; 0.6640 0.6805 0.2549", "N": "0.0001 0.9994 0.1927; 0.1652 0.2382 0.2074; 0.9981 0.1557 0.4397; 0.1494 0.4052 0.4492; 0.9980 0.9906 0.6880; 0.1470 0.2205 0.6793; 0.0013 0.1651 0.9455; 0.1655 0.4138 0.9966; 0.0100 0.4877 0.2125; 0.1899 0.7863 0.1692; 0.9984 0.6698 0.4792; 0.1441 0.9074 0.4415; 0.0021 0.5201 0.6905; 0.1552 0.7563 0.7152; 0.9793 0.6550 0.9528; 0.1526 0.9304 0.9312; 0.3350 0.0089 0.2301; 0.5024 0.2488 0.2089; 0.3352 0.1797 0.4552; 0.5174 0.4077 0.4621; 0.3308 0.9792 0.6882; 0.5183 0.2344 0.6911; 0.3135 0.1705 0.9452; 0.4596 0.4129 0.9278; 0.3372 0.4857 0.2237; 0.5040 0.7755 0.1858; 0.3308 0.6943 0.4509; 0.5205 0.9145 0.4422; 0.3425 0.5148 0.6660; 0.5144 0.7648 0.6873; 0.3514 0.6550 0.9652; 0.4879 0.9169 0.9341; 0.6643 0.0064 0.1982; 0.8336 0.2242 0.2026; 0.6681 0.1583 0.4453; 0.8329 0.4096 0.4708; 0.6678 0.9925 0.6995; 0.8371 0.2074 0.6800; 0.6827 0.1739 0.9351; 0.8544 0.3984 0.9941; 0.6540 0.4996 0.2237; 0.8152 0.7794 0.1779; 0.6722 0.6729 0.4597; 0.8325 0.9161 0.4439; 0.6587 0.5289 0.6974; 0.8347 0.7597 0.6997; 0.6653 0.7077 0.9331; 0.8513 0.9204 0.9362"}}, "run_times": ["one phase's search with PET-MAD, and its r²SCAN+rVV10 relaxations in our DFT code, 2 runs (96 atoms): 236 to 328 s each on 4 vCPUs (AMD EPYC).", "one phase's r²SCAN+rVV10 relaxations in our DFT code as a clamped film, with starts and steps from PET-MAD (96 atoms): 97 s on 8 vCPUs (AMD EPYC).", "one route's r²SCAN+rVV10 relaxations and elastic bands in our DFT code, with starts and steps from PET-MAD (96 atoms): 639 s on 8 vCPUs (AMD EPYC).", "r²SCAN+rVV10 single points in our DFT code, with a search for lower electronic states and Bader charges (96 atoms): 643 s on 8 vCPUs (Intel Xeon).", "the phases, bands and saddle relaxed again in r²SCAN, in our DFT code, with steps from PET-MAD (96 atoms): 480 s on 8 vCPUs (AMD EPYC).", "r²SCAN single points in our DFT code, with a search for lower electronic states (96 atoms): 199 s on 8 vCPUs (AMD EPYC).", "the phases, bands and saddle relaxed again in PBEsol, in our DFT code, with steps from PET-MAD (96 atoms): 589 s on 8 vCPUs (Intel Xeon).", "PBEsol single points in our DFT code, with a search for lower electronic states (96 atoms): 105 s on 8 vCPUs (Intel Xeon).", "the phases, bands and saddle relaxed again in LDA, in our DFT code, with steps from PET-MAD (96 atoms): 646 s on 8 vCPUs (Intel Xeon).", "LDA single points in our DFT code, with a search for lower electronic states (96 atoms): 52 s on 8 vCPUs (AMD EPYC).", "HSE06 single points in our DFT code, with a search for lower electronic states (96 atoms): 958 s on 16 vCPUs (Intel Xeon)."]}